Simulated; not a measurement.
{"material": "amorphous Si₃₈C₃₂N₃₀ at 2.370 g/cm³", "family": "covalent amorphous films", "design": {"base": "Si", "second": "N", "second_percent": 30, "third": "C", "third_percent": 32, "fourth": null, "fourth_percent": 0, "packing": 81}, "nominal_atomic_percent": {"C": 32.0, "N": 30.0, "Si": 38.0}, "method": "One cell of this glass, which learned potentials quenched from the melt and DFT then relaxed. One cell's values scatter about the glass's. Springs hindered gas molecules from forming while it was hot, and where there is Si they also hinder any O from bonding to C or H. The density is an input. So fast a quench leaves far more dangling bonds than a real film has, and the composition may really crystallise or unmix. VASP then calculated the cells in r²SCAN+rVV10 at one k-point, without spin. A cell counts as relaxed if no force is over 0.15 eV/Å. A learned potential proposes how the ions follow a strain or a field, and directions in which it slides are pinned. That can leave one cell's modulus a fifth too high. The moduli are Voigt's averages, an upper bound. Neighbours are counted within 0.4 Å of the sum of their covalent radii but not across four-membered rings, and their means are over the atoms other than hydrogen. The mean bond length averages each kind of bond's median, and leaves out bonds to hydrogen. The formation energy is from the elements' crystals and molecules, whose runs had their own cutoff and k-meshes, with no correction. The electrons' responses are plain r²SCAN's. The spectrum is of independent electrons on a finer mesh, with the empty bands raised by HSE06's shift. The index is at 633 nm, from ε∞ in a finite field, with that spectrum's dispersion. A defect's absorption can pull a cell's index below √ε∞.", "check_against_measurements": {"summary": "Against measurements on deposited films, at their measured densities, this method's mean error, and its root-mean-square error in a change, were: Young's modulus 15% high and 31% (9 cases, and 4 with no value); index 31% high and 76% (10 cases, and 7 with no value); dielectric constant κ 4% low and 23% (13 cases, and 1 with no value). Over amorphous materials of all sorts, they were 1% high and 2% for 50 bond lengths, and 1% high and 13% for 53 coordination numbers. The index did no better than predicting no change. No formation energy or thermal conductivity was compared.", "properties": {"Young's modulus": {"bar": "missed, with an error in a change of 31%, against a bar of 22% and 143% for predicting no change", "least_change_taken_as_resolved": "37%"}, "dielectric constant κ": {"bar": "missed, with an error in a change of 23%, against a bar of 15% and 40% for predicting no change", "least_change_taken_as_resolved": "27%"}, "mean bond length": {"bar": "missed, with an error in a change of 2.7% among films, against a bar of 2% and 22% for predicting no change", "least_change_taken_as_resolved": "4%"}, "mean coordination number": {"bar": "missed, with an error in a change of 13% (15% among films), against a bar of 10% and 69% for predicting no change", "least_change_taken_as_resolved": "17%"}}, "failed": {"refractive index": "an error in a change of 76%, against a bar of 3.5% and 18% for predicting no change"}}, "doubts": ["Its gap in r²SCAN is under 0.25 eV on the spectrum's finer mesh, and defect levels often inflate such a cell's ε∞, which here is 6.2."], "atoms_in_the_cell": {"C": 32, "N": 30, "Si": 38}, "density_g_per_cm3": 2.37, "youngs_modulus_gpa": 167.642, "mean_coordination": 3.32, "mean_bond_length_angstrom": 1.768, "formation_energy_ev_per_atom": -0.164, "pressure_gpa": -5.835, "bulk_modulus_gpa": 98.617, "shear_modulus_gpa": 68.893, "electronic_dielectric_constant": 6.225, "hse06_gap_between_levels_at_gamma_ev": 0.758, "failures": [], "structure_from_the_learned_potential": {"cubic_cell_side_angstrom": 10.946, "positions_angstrom": {"C": [[8.544, 2.912, 3.476], [5.387, 4.8, 5.389], [7.571, 10.93, 1.134], [8.679, 10.402, 9.883], [2.695, 3.114, 4.132], [2.966, 3.918, 8.258], [1.078, 0.008, 7.164], [10.864, 2.397, 3.335], [7.127, 2.726, 3.009], [3.435, 1.152, 6.718], [6.993, 4.561, 0.566], [4.937, 8.042, 4.58], [2.214, 0.575, 6.943], [3.312, 1.129, 9.865], [7.975, 3.705, 0.275], [10.526, 8.532, 2.411], [8.13, 10.064, 0.121], [4.442, 9.378, 4.985], [9.996, 7.44, 8.019], [10.204, 8.009, 6.885], [10.713, 3.686, 3.828], [1.688, 7.585, 0.928], [2.631, 4.446, 4.022], [10.611, 8.627, 5.789], [6.045, 4.822, 6.421], [9.461, 1.841, 3.117], [9.849, 7.772, 1.485], [3.999, 7.1, 4.229], [9.298, 10.66, 8.781], [9.313, 3.962, 3.96], [8.879, 2.734, 0.204], [7.213, 10.774, 4.112]], "N": [[0.895, 9.081, 9.57], [4.731, 4.847, 2.457], [0.637, 3.708, 10.003], [10.469, 6.413, 10.215], [1.851, 2.411, 1.258], [3.118, 4.86, 0.071], [5.129, 9.772, 6.051], [9.514, 2.41, 8.341], [5.734, 2.785, 8.182], [7.266, 8.382, 2.121], [0.927, 6.666, 3.89], [9.484, 0.528, 5.959], [7.105, 5.655, 3.269], [2.918, 7.248, 1.711], [2.98, 0.763, 3.569], [5.354, 5.501, 9.239], [10.803, 10.661, 3.987], [0.413, 0.988, 10.016], [4.822, 9.619, 2.265], [5.143, 6.914, 0.614], [10.881, 4.712, 7.442], [8.932, 7.024, 4.226], [0.756, 5.053, 1.613], [2.11, 9.191, 3.424], [1.927, 6.212, 8.885], [8.144, 4.979, 8.496], [6.314, 7.982, 4.703], [1.509, 10.565, 1.114], [3.599, 9.213, 10.654], [7.736, 7.114, 10.333]], "Si": [[3.559, 10.108, 3.472], [6.325, 1.581, 4.486], [8.254, 8.228, 0.678], [7.332, 7.356, 3.467], [3.835, 2.41, 8.443], [8.984, 6.48, 9.266], [0.983, 5.01, 3.361], [3.952, 5.777, 1.225], [10.382, 2.426, 9.911], [10.5, 7.735, 4.176], [8.796, 1.024, 7.486], [9.133, 0.399, 4.231], [0.602, 7.31, 9.13], [6.636, 10.0, 2.432], [3.478, 5.266, 9.297], [8.176, 1.649, 1.598], [4.886, 0.024, 7.246], [6.405, 4.384, 2.316], [3.822, 1.763, 4.771], [2.394, 7.526, 3.469], [1.76, 1.995, 2.989], [4.073, 10.538, 9.589], [6.553, 1.641, 7.044], [1.853, 9.161, 0.075], [4.329, 8.396, 1.062], [10.874, 10.422, 5.735], [1.841, 1.095, 0.119], [0.738, 9.924, 2.629], [4.246, 5.315, 4.08], [0.177, 6.546, 0.86], [8.46, 5.432, 4.227], [6.324, 6.094, 10.588], [0.252, 10.58, 8.929], [9.491, 4.062, 7.933], [6.313, 4.473, 8.198], [1.598, 3.989, 0.494], [1.266, 4.541, 8.474], [6.936, 9.481, 5.623]]}}, "structure_relaxed_by_dft": {"cubic_cell_side_angstrom": 10.946, "positions_angstrom": {"C": [[8.58, 2.925, 3.499], [5.415, 4.775, 5.374], [7.561, 10.939, 1.151], [8.635, 10.389, 9.848], [2.714, 3.112, 4.176], [2.968, 3.935, 8.221], [1.073, 0.051, 7.156], [10.881, 2.363, 3.339], [7.157, 2.727, 3.032], [3.464, 1.175, 6.751], [7.001, 4.572, 0.56], [4.954, 8.046, 4.556], [2.209, 0.611, 6.962], [3.299, 1.106, 9.801], [7.987, 3.714, 0.281], [10.547, 8.499, 2.33], [8.052, 10.076, 0.053], [4.453, 9.383, 4.966], [10.022, 7.422, 8.005], [10.244, 8.017, 6.884], [10.767, 3.656, 3.85], [1.61, 7.63, 1.043], [2.681, 4.439, 4.018], [10.663, 8.639, 5.8], [6.022, 4.807, 6.437], [9.483, 1.861, 3.105], [9.756, 7.734, 1.48], [4.018, 7.103, 4.23], [9.282, 10.641, 8.731], [9.37, 3.96, 4.006], [8.876, 2.74, 0.205], [7.19, 10.76, 4.123]], "N": [[0.889, 9.074, 9.581], [4.762, 4.854, 2.449], [0.656, 3.702, 9.999], [10.453, 6.403, 10.221], [1.883, 2.425, 1.267], [3.114, 4.86, 0.065], [5.103, 9.766, 6.046], [9.521, 2.4, 8.354], [5.702, 2.791, 8.182], [7.208, 8.392, 2.093], [0.969, 6.62, 3.942], [9.48, 0.575, 5.932], [7.159, 5.674, 3.252], [2.909, 7.241, 1.734], [2.972, 0.771, 3.583], [5.33, 5.518, 9.232], [10.733, 10.616, 3.953], [0.409, 0.992, 10.06], [4.795, 9.63, 2.258], [5.135, 6.906, 0.619], [10.872, 4.705, 7.461], [8.961, 7.094, 4.23], [0.758, 5.048, 1.621], [2.085, 9.194, 3.445], [1.942, 6.218, 8.888], [8.123, 4.967, 8.489], [6.326, 7.991, 4.687], [1.55, 10.582, 1.116], [3.587, 9.176, 10.653], [7.708, 7.111, 10.308]], "Si": [[3.534, 10.112, 3.44], [6.325, 1.558, 4.523], [8.219, 8.267, 0.639], [7.341, 7.39, 3.439], [3.831, 2.42, 8.384], [8.973, 6.487, 9.264], [1.032, 4.989, 3.358], [3.944, 5.77, 1.22], [10.384, 2.431, 9.937], [10.579, 7.741, 4.158], [8.788, 1.002, 7.497], [9.089, 0.402, 4.214], [0.608, 7.292, 9.143], [6.62, 10.031, 2.417], [3.474, 5.268, 9.288], [8.145, 1.63, 1.602], [4.864, 10.928, 7.293], [6.443, 4.402, 2.315], [3.828, 1.748, 4.803], [2.396, 7.525, 3.473], [1.774, 1.996, 2.993], [4.037, 10.482, 9.58], [6.535, 1.617, 7.108], [1.834, 9.156, 0.096], [4.331, 8.384, 1.069], [10.854, 10.452, 5.724], [1.861, 1.106, 0.127], [0.705, 9.907, 2.593], [4.287, 5.308, 4.073], [0.097, 6.541, 0.909], [8.606, 5.494, 4.04], [6.313, 6.092, 10.582], [0.199, 10.584, 8.975], [9.479, 4.046, 7.926], [6.295, 4.482, 8.209], [1.598, 3.999, 0.492], [1.272, 4.538, 8.465], [6.968, 9.443, 5.659]]}}, "run_times": ["melt and quenches on learned NEPs in LAMMPS, and an anneal on PET-MAD-S 1.6, 6 runs (100 atoms): 4,368 to 4,687 s each on 4 vCPUs (AMD EPYC).", "r²SCAN+rVV10 relaxation in VASP, 6 runs (100 atoms): 559 to 1,169 s each on 16 vCPUs (AMD EPYC).", "r²SCAN response to a field in VASP, with no result, 2 runs: 50 to 104 s each on 16 vCPUs (AMD EPYC, Intel Xeon).", "r²SCAN+rVV10 elastic constants in VASP, 6 runs (100 atoms): 763 to 1,406 s each on 16 vCPUs (AMD EPYC, Intel Xeon).", "HSE06 levels in VASP, 4 runs (100 atoms): 102 to 813 s each on 16 vCPUs (AMD EPYC).", "r²SCAN optical spectrum in VASP, 4 runs (100 atoms): 353 to 846 s each on 16 vCPUs (AMD EPYC, Intel Xeon).", "r²SCAN response to a field in VASP, 2 runs (100 atoms): 1,037 to 2,872 s each on 16 vCPUs (AMD EPYC, Intel Xeon).", "a step, with no result, 2 runs: 5,781 to 14,867 s each on 16 vCPUs (AMD EPYC, Intel Xeon).", "r²SCAN+rVV10 force constants in VASP, 2 runs (100 atoms): 518 to 855 s each on 16 vCPUs (AMD EPYC, Intel Xeon)."]}